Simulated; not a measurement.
{"formula": "La2CuPtO6", "space_group": "P2_1/m", "property": "magnetic ordering temperature, exchange couplings and magnons", "method": {"name": "r²SCAN linear response, with a classical Monte Carlo", "program": "The DFT code and UppASD 6.0.2", "known_error": "On insulators it came within a fifth of the measured ordering temperature for 10 of 16 in our first test, but within a quarter for only 3 of 11 in a second, where it gave 0.5 to 5 times the measured one."}, "notes": ["These values belong to the calculated collinear order, which may well not be the real one, and another order would have others.", "The spins are turned slightly, with all the electrons free to relax, and the energy is mapped on E = −Σ J e·e over pairs of unit vectors, so a positive J favours parallel spins.", "The response is on a k-mesh of 54 points, with 412 empty bands and a smearing of 0.05 eV.", "The response leaves out the U with which the crystal was relaxed.", "The Curie–Weiss temperature is much rougher than an ordering temperature, and can have the wrong sign where couplings compete.", "A coupling's neighbours are the number of such pairs that an atom of its first site has, on average.", "With the same couplings, quantum spins S would have mean-field and Curie–Weiss temperatures (S + 1)/S times as large as these classical ones.", "On Cu, r²SCAN's magnons are probably too high, as Sr₂CuO₂Cl₂'s are by over half.", "An element's sites are numbered as they come in the structure.", "The values leave out spin–orbit coupling.", "The remaining notes are on the crystal's structure and ground state.", "In our tests on ten oxides and oxychlorides of divalent Cu, the gap in r²SCAN with a U missed measured ones by 0.4 eV on average, and was from 1.0 too narrow to 0.4 too wide.", "r²SCAN+U can choose the wrong magnetic order, or give one to a crystal that really has none.", "Where Cu is beyond divalent, the gap and the moments can be false: r²SCAN with a U gave both to LaCuO₃, whose films are paramagnetic metals (Wang et al., arXiv:2504.07369, 2025)."], "caution": "Some of these results are doubtful; see the notes after them.", "values": {"neel_temperature_K": 236, "mean_field_temperature_K": 416, "curie_weiss_temperature_K": -214, "model_keeps_the_order": true, "magnon_bandwidth_meV": null, "mean_spins_with_what_they_induce_μB": {"Cu1": 0.68, "Cu2": 0.69}, "chief_couplings": [{"pair": "Cu1–Cu1", "distance_Å": 3.83, "neighbours": 2, "spins": "opposed", "J_meV": -20.0}, {"pair": "Cu2–Cu2", "distance_Å": 3.83, "neighbours": 2, "spins": "opposed", "J_meV": -20.6}, {"pair": "Cu2–Cu2", "distance_Å": 8.59, "neighbours": 2, "spins": "parallel", "J_meV": -0.12}, {"pair": "Cu1–Cu2", "distance_Å": 3.83, "neighbours": 2, "spins": "opposed", "J_meV": -17.5}, {"pair": "Cu1–Cu2", "distance_Å": 5.42, "neighbours": 4, "spins": "parallel", "J_meV": 6.4}, {"pair": "Cu1–Cu2", "distance_Å": 8.56, "neighbours": 4, "spins": "opposed", "J_meV": -0.9}]}, "structure": {"cell": {"a": 7.666, "b": 7.654, "c": 8.592, "beta": 90.86}, "sites": [["La", "2e", 0.215, 0.25, 0.2472], ["La", "2e", 0.2299, 0.25, 0.8007], ["La", "2e", 0.723, 0.25, 0.7862], ["La", "2e", 0.725, 0.25, 0.2319], ["Cu", "2a", 0, 0, 0], ["Cu", "2b", 0.5, 0, 0], ["Pt", "2c", 0, 0, 0.5], ["Pt", "2d", 0.5, 0, 0.5], ["O", "2e", 0.0788, 0.25, 0.54], ["O", "2e", 0.4796, 0.25, 0.4199], ["O", "2e", 0.5372, 0.25, 0.0115], ["O", "2e", 0.9609, 0.25, 0.9769], ["O", "4f", 0.044, 0.5416, 0.73], ["O", "4f", 0.2485, 0.5383, 0.4255], ["O", "4f", 0.2503, 0.0388, 0.0339], ["O", "4f", 0.4515, 0.0442, 0.7283]], "relaxed_in": "r²SCAN+U (U = 3 eV on Cu)", "starting_structure": "a guess, made by putting other elements into another crystal's structure, and relaxing or resizing it with learned potentials"}, "ground_state": {"method": "r²SCAN+U", "program": "dft", "energy_above_hull_meV_per_atom": 0, "magnetic_order": "antiferromagnetic"}, "notes_on_the_results": {"notes": ["In this calculation it is an insulator.", "All of one atom's couplings add up to: Cu1 +106, Cu2 +108 meV. In such a sum each counts as positive where it favours this order. The model fades them out between 7 and 14 Å, and each sum is of the faded ones, though the chief couplings are given whole. In the model, parallel spins lie 81 meV per spin above this order, with the structure held.", "Cooled in UppASD, the model ends in another collinear order, 0.37 meV per spin below this order. That gain is only 0.7% of the cooled state's energy. In that state the Cu2–Cu2 pairs at 8.59 Å that are parallel in this order have a mean cosine of −1.00, and the Cu1–Cu1 pairs at 8.59 Å that are parallel in this order have a mean cosine of −1.00. It differs only in how its layers are stacked, so it counts as the same.", "In one direction its order has next to no stiffness, since its layers or chains are hardly coupled or since couplings cancel, and a lone layer or chain of such spins never quite orders. So the Monte Carlo's figure is only an estimate: the temperature at which the order spreads across the finite sample that was simulated, or across one of its layers. Whether and where the real crystal orders would depend on its anisotropy and on quantum fluctuations, which are left out.", "Since this order isn't stable in the model, it has no magnons."]}, "run_times": {"this_property": ["r²SCAN single point (40 atoms, 36 k-points, spin-polarised, light settings): 74 s on 16 vCPUs (Intel Xeon).", "r²SCAN single point with exchange couplings (40 atoms, 54 k-points, spin-polarised): 15 min on 32 vCPUs (Intel Xeon).", "UppASD, classical Heisenberg Monte Carlo temperature scan with the model's ground state (4 spins and 188 couplings per cell, supercells of some thousands of spins): 88 s on 16 vCPUs (AMD EPYC).", "Together these used 8.6 vCPU-hours."]}}